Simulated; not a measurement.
{"formula": "HgCdTe2", "space_group": "Pbcn", "property": "band gap", "method": {"name": "HSE06, without phonons or spin–orbit coupling, but for the values that name the coupling", "program": "dft", "known_error": "In our tests on 150 semiconductors to which it gave 1 to 4 eV, HSE06 missed the measured gap by 0.3 eV on average, and was up to about 1 eV too narrow in ionic ones."}, "notes": ["The change that spin–orbit coupling makes to the gap is from HSE06 made self-consistent with it.", "HSE06's band edges weren't searched for again with the coupling, so its gap with that may really be narrower.", "In our tests on 16 gaps under 4 eV, HSE06 with the coupling was 0.2 eV narrower than measured on average, and it can be 1 eV narrower in an ionic crystal."], "caution": "The crystal's structure or ground state is in some doubt; see the notes after the results.", "values": {"band_gap_eV": 1.5, "gap_type": "direct", "valence_top_at": "Γ", "conduction_bottom_at": "Γ", "least_direct_gap_eV": 1.5, "band_gap_with_spin_orbit_eV": 1.24, "least_direct_gap_with_spin_orbit_eV": 1.24}, "structure": {"cell": {"a": 6.35, "b": 12.985, "c": 6.426}, "sites": [["Hg", "4c", 0, 0.0954, 0.25], ["Cd", "4c", 0, 0.7462, 0.25], ["Te", "8d", 0.2117, 0.3828, 0.0476]], "relaxed_in": "r²SCAN+rVV10", "starting_structure": "a calculated one from the Alexandria database"}, "ground_state": {"method": "r²SCAN+rVV10", "program": "dft", "energy_above_hull_meV_per_atom": 29, "band_gap_eV": 1.05, "band_gap_with_spin_orbit_eV": 0.82, "magnetic_order": "none"}, "notes_on_the_results": {"notes": ["The remaining notes are on the crystal's structure and ground state.", "The crystal's relaxation began in space group P2_1/c with 16 atoms in the primitive cell, and ended within 0.03 Å of the higher symmetry of space group Pbcn.", "Another structure of this formula, one from the Materials Project in space group R3m, lies 25 meV per atom below the crystal.", "The ground state's band edges weren't searched for again with spin–orbit coupling, so its gap with that may be too wide."]}, "run_times": {"this_property": ["HSE06 single point with band energies (16 atoms, 36 k-points, bands at 7 k-points): 67 s on 32 vCPUs (AMD EPYC).", "HSE06 single point (16 atoms, 8 k-points): 17 s on 16 vCPUs (AMD EPYC).", "HSE06+SOC single point (16 atoms, 8 k-points): 90 s on 32 vCPUs (AMD EPYC).", "Together these used 88 vCPU-minutes."]}}